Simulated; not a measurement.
{"formula": "LiTaO3", "space_group": "R3c", "property": "the elastic constants, and the bulk, shear and Young's moduli, in HSE06", "method": {"name": "small strains in HSE06, starting from the crystal as relaxed in HSE06", "program": "dft", "run_in": "HSE06", "as_run": ["The DFT code strained the relaxed crystal in HSE06. Its stresses are corrected for a coarse k-mesh by runs of r²SCAN."], "in_general": "The crystal is relaxed in HSE06, with D3 dispersion if its ground state is in HSE06+D3 or has layers, chains or molecules, and strained slightly along each independent direction, in its magnetic order. Each cell's atoms are relaxed on a coarse k-mesh, and r²SCAN's change of stress on a fine one corrects for that, except in magnetic, correlated or nearly gapless insulators. The moduli are Hill's means at 0 K. The DFT code relaxes the crystal and each strained cell's atoms, and gives the stresses. Our own scripts combine them and fit the constants."}, "notes": ["The DFT code strained the relaxed crystal in HSE06. Its stresses are corrected for a coarse k-mesh by runs of r²SCAN."], "structure": {"cell": {"a": 5.138, "c": 13.785}, "sites": [["Li", "6a", 0, 0, 0], ["Ta", "6a", 0, 0, 0.2174], ["O", "18b", 0.049, 0.3434, 0.2865]], "relaxed_in": "HSE06", "starting_structure": "a measured one from the Crystallography Open Database"}, "values": {"bulk_modulus_in_HSE06_in_GPa": 133, "shear_modulus_in_HSE06_in_GPa": 94, "Young's_modulus_in_HSE06_in_GPa": 228}, "notes_on_the_results": {"notes": ["Elastic constants in GPa (atoms relaxed under strains of about 1%, x along a and y in the plane of a and b): C₁₁ = 243, C₁₂ = 52.1, C₁₃ = 83.1, C₃₃ = 287, C₄₄ = 95.9, C₁₄ = −8.4.", "A polycrystal, by Hill's mean: bulk modulus 133 GPa, shear modulus 93.8 GPa, Young's modulus 228 GPa, Poisson's ratio 0.21.", "Held at HSE06's lattice and not its own, and with its atoms relaxed, r²SCAN gives a bulk modulus of 134 GPa and a shear modulus of 92.9 GPa."]}, "run_times": {"this_calculation": ["r²SCAN relaxation in a fixed cell for the elastic constants, 5 runs (10 atoms, 6×6×6 k-mesh): from 13 s (4 steps) to 64 s (5 steps) on 4 vCPUs, summing to 2.9 min.", "HSE06 relaxation in a fixed cell for the elastic constants, 4 runs (10 atoms, 3×3×3 k-mesh): from 13 s to 26 s (both of those: 4 steps) on 16 vCPUs, summing to 68 s.", "r²SCAN single point for the elastic constants, 5 runs (10 atoms): from 3 s (3×3×3 k-mesh) to 10 s (6×6×6 k-mesh) on 4 vCPUs, summing to 28 s.", "r²SCAN single point for the elastic constants (10 atoms, 6×6×6 k-mesh): 3 s on one H100 GPU.", "r²SCAN single point for the elastic constants, 2 runs (10 atoms, 6×6×6 k-mesh): 4 to 7 s each on 16 vCPUs (AMD EPYC).", "Together these used 34 vCPU-minutes and 3 s of an H100."]}}